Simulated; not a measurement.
{"formula": "Zr6RuIn", "space_group": "R-3", "property": "Mössbauer parameters", "of": {"nucleus": "99Ru"}, "method": {"name": "r²SCAN", "program": "dft", "known_error": "In our tests its isomer shifts missed 11 measured ones by 0.06 mm/s on average, of a range of 1.9."}, "notes": ["The parameters are for atoms at rest. Velocities are for the γ ray of 89.4 keV. The coupling is eQVzz, for the excited level's tabulated quadrupole moment Q of +231 mb (Stone, IAEA, INDC(NDS)-0833, 2021).", "The isomer shift is against Ru metal, from the density at the nucleus by a straight line that is fitted to the measured shifts of 11 sites. Four of those are complex ions, which we calculated in salts of our own choice. We haven't compared this nucleus's calculated couplings with measured ones.", "Spin–orbit coupling is left out, which can move the gradients at and beside In. In our tests it moved some heavy elements' by next to nothing, and Bi's in Bi₂Se₃ by over half."], "structure": {"cell": {"a": 8.211, "c": 8.889}, "sites": [["Zr", "18f", 0.0185, 0.2409, 0.2166], ["Ru", "3a", 0, 0, 0], ["In", "3b", 0, 0, 0.5]], "relaxed_in": "r²SCAN", "starting_structure": "a calculated one from the Alexandria database"}, "values": {"sites": {"Ru": {"isomer_shift_mm_per_s": 0.18, "quadrupole_coupling_mm_per_s": -0.06, "Vzz_1e21_V_per_m2": -0.72, "asymmetry": 0, "Vzz_axis": "along c"}}}, "ground_state": {"method": "r²SCAN", "program": "dft", "energy_above_hull_meV_per_atom": 80, "magnetic_order": "none"}, "notes_on_the_results": {"notes": ["By Löwdin's projections, Ru's d orbitals hold 7.38 electrons, and dxy + dx²−y² − (dxz + dyz)/2 − dz² is 0.00, with z along the axis of Vzz. These counts move charge from anions to cations, so they compare only between sites with like neighbours, and to about 0.03 electron. A positive imbalance makes Vzz more positive, but uneven p orbitals, which aren't counted, often outweigh it."]}, "run_times": {"this_property": ["r²SCAN single point with electric field gradients, 2 runs (8 atoms): 9 s (1,088 k-points) and 19 s (2,200 k-points) on 16 vCPUs (AMD EPYC).", "r²SCAN single point (8 atoms, 540 k-points): 29 s on 4 vCPUs (AMD EPYC).", "Together these used 9.4 vCPU-minutes."]}}